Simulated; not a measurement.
{"formula": "CaLa2YRu", "space_group": "P4/mmm", "property": "relaxed structure and formation energy", "method": {"name": "r²SCAN", "program": "dft", "known_error": "On alloys and other crystals with few anions or none in our tests, it missed measured formation enthalpies by 0.05 eV per atom and volumes by 1.5% on average. Its competing phases and elements may have used any of our builds. Put on one zero, their energies agreed within 0.13 meV per atom in nine of ten, but about one magnetic run in fifty ended in another state."}, "notes": ["A learned potential took the relaxation's first steps, and DFT finished it. No distortion of lower symmetry was looked for, except any that an order of spins or orbitals brings, so the crystal may be unstable against one.", "The hull is built from a list of measured and predicted phases of these elements, in the same method. Most of those were relaxed by a learned potential and then loosely by DFT, which in a few left the potential's cell as it was.", "In our tests the cohesive energies of 22 transition metals missed by 0.4 eV per atom on average, and a compound carries its elements' errors in proportion.", "The states at the Fermi level are averaged over about 0.1 eV.", "Our list of phases has no other structure of this formula, so none was compared."], "values": {"formation_energy_eV_per_atom": -0.164, "energy_above_hull_meV_per_atom": 62, "cohesive_energy_eV_per_atom": 4.24, "band_gap_eV": 0.0, "states_at_fermi_level_per_eV_per_atom": 0.95, "unenhanced_sommerfeld_coefficient_mJ_per_K2_per_mol_of_atoms": 2.25, "density_g_per_cm3": 4.83, "volume_Å3_per_atom": 34.91, "magnetic_order": "none", "dimensions_of_bonding": 3, "is_polar": false, "nearest_neighbours_Å": {"La–Ru": 2.79, "Y–Ru": 2.8, "Ca–Y": 3.95}, "neighbours": {"Ca": "4 Y at 3.95 Å and 8 La at 3.96 Å [cuboctahedron]", "La": "2 Ru at 2.79 Å (180° apart), 4 La at 3.95 Å, 4 Ca at 3.96 Å and 4 Y at 3.96 Å", "Y": "2 Ru at 2.80 Å (180° apart), 4 Ca at 3.95 Å and 8 La at 3.96 Å", "Ru": "4 La at 2.79 Å and 2 Y at 2.80 Å"}, "lowest_mixture_of_other_formulas": [{"formula": "La4Ru", "space_group": "I4_1/amd", "share_of_atoms": 0.4, "formation_energy_eV_per_atom": -0.244, "structure_is_from": "Alexandria"}, {"formula": "Y5Ru2", "space_group": "C2/c", "share_of_atoms": 0.28, "formation_energy_eV_per_atom": -0.323, "structure_is_from": "the Materials Project"}, {"formula": "Ca", "share_of_atoms": 0.2}, {"formula": "La2Ru", "space_group": "Pnma", "share_of_atoms": 0.12, "formation_energy_eV_per_atom": -0.319, "structure_is_from": "OQMD"}], "energy_above_that_mixture_meV_per_atom": 62}, "structure": {"cell": {"a": 5.579, "c": 5.608}, "sites": [["Ca", "1a", 0, 0, 0], ["La", "2e", 0, 0.5, 0.5], ["Y", "1c", 0.5, 0.5, 0], ["Ru", "1d", 0.5, 0.5, 0.5]], "relaxed_in": "r²SCAN", "before_relaxation": {"source": "a calculated one from the Alexandria database", "space_group": "P4/mmm", "cell": {"a": 5.579, "c": 5.61}, "sites": [["Ca", "1a", 0, 0, 0], ["La", "2e", 0, 0.5, 0.5], ["Y", "1c", 0.5, 0.5, 0], ["Ru", "1d", 0.5, 0.5, 0.5]]}}, "notes_on_the_results": {"notes": ["The formation energy is relative to fcc Ca, double hcp La, hcp Y (ferromagnetic in r²SCAN, unlike the real metal; the moments lower that metal by about 40 meV per Y atom) and hcp Ru.", "No lower state came from starting with parallel or opposed spins."]}, "run_times": {"relaxation_and_ground_state": ["The learned potential PET-MAD, first guess at the structure, which DFT may not use (5 atoms): 12 s on 4 vCPUs (Intel Xeon).", "r²SCAN single point, 10 runs (5 atoms): from 7 s (200 k-points, light settings) to 17 s (200 k-points, spin-polarised, light settings) on 4 vCPUs (AMD EPYC), summing to 2.0 min.", "r²SCAN relaxation (5 atoms, 250 k-points, 5 steps): 14 s on 4 vCPUs (AMD EPYC).", "r²SCAN single point with band energies (5 atoms, 250 k-points, bands at 128 k-points): 21 s on 4 vCPUs (AMD EPYC).", "Together these used 11 vCPU-minutes."]}}